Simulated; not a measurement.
{"formula": "VFe4Ir15", "space_group": "P4/mmm", "property": "magnetic ground state among collinear orders", "method": {"name": "r²SCAN", "program": "dft", "known_error": "On metals of V to Ni other than oxides and halides in our tests, it told rightly whether a magnet has a net moment or is an antiferromagnet in 82 of 96, made strong magnets' net moments 14% too large on average, and gave moments to 13 of 22 that have no magnetic order. Its competing phases and elements may have used any of our builds. Put on one zero, their energies agreed within 0.13 meV per atom in nine of ten, but about one magnetic run in fifty ended in another state."}, "notes": ["The moments are spins alone, and a site's is that within a sphere whose radius is about 0.4 of its atom's shortest bond.", "A label such as Fe1 counts that element's sites, in the structure's order.", "The values with spin–orbit coupling rest on a further run, with no atom moved and the spins started along c. All the others leave it out.", "r²SCAN puts the magnetic metals Cr, Fe and Co too low in energy beside many of their compounds, so one that has been made can seem unstable, most of all where that element is among its competing phases.", "Plain r²SCAN's moments in the antiferromagnetic metals that we tested were about right where the measured ones are large, but 1 to 2 μB too high where those are about 2 μB or less. Plain r²SCAN also gives moments, small or large, to many metals that have no magnetic order."], "caution": "Some of these results are doubtful; see the notes after them.", "structure": {"cell": {"a": 3.803, "c": 19.075}, "sites": [["V", "1a", 0, 0, 0], ["Fe", "2g", 0, 0, 0.2015], ["Fe", "2g", 0, 0, 0.4001], ["Ir", "1c", 0.5, 0.5, 0], ["Ir", "2e", 0, 0.5, 0.5], ["Ir", "2h", 0.5, 0.5, 0.1995], ["Ir", "2h", 0.5, 0.5, 0.4002], ["Ir", "4i", 0, 0.5, 0.0985], ["Ir", "4i", 0, 0.5, 0.2998]], "relaxed_in": "r²SCAN", "starting_structure": "a calculated one from the Alexandria database"}, "values": {"magnetic_order": "antiferromagnetic", "kind_of_order_is_decided_in_this_method": true, "net_moment_μB_per_formula_unit": 0.0, "site_moments_μB": {"Fe1": [3.23, -3.23], "Fe2": [3.23, -3.23], "Ir5": [0.03, -0.03, 0.0], "Ir6": [0.07, -0.07, 0.0]}, "with_spin_orbit": {"sizes_of_spin_moments_μB": {"Fe": 3.22}}, "without_it_on_the_same_k_points": {"sizes_of_spin_moments_μB": {"Fe": 3.24}}, "list_of_orders": [{"order": "the ground state's order (spins opposed in none of the Fe1–Fe2 pairs at 3.80 Å, 3/5 of the Fe2–Fe2 pairs at 3.81 Å and all of the Fe1–Fe1 pairs at 7.64 Å)", "energy_meV_per_magnetic_atom": -59}, {"order": "spins opposed in all of the Fe1–Fe2 pairs at 3.80 Å, 2/5 of the Fe2–Fe2 pairs at 3.81 Å and none of the Fe1–Fe1 pairs at 7.64 Å", "energy_meV_per_magnetic_atom": -59}, {"order": "spins opposed in all of the Fe1–Fe2 pairs at 3.80 Å, 2/5 of the Fe2–Fe2 pairs at 3.81 Å and all of the Fe1–Fe1 pairs at 7.64 Å", "energy_meV_per_magnetic_atom": -57}, {"order": "parallel spins", "energy_meV_per_magnetic_atom": 0}]}, "ground_state": {"method": "r²SCAN", "program": "dft", "energy_above_hull_meV_per_atom": 21}, "notes_on_the_results": {"notes": ["By their coarse meshes of k-points, the list's energies can be several meV off.", "Spins are parallel out to 3.79 Å, and opposed in half of the Fe1–Fe1 pairs at 3.80 Å and in 3/5 of the Fe2–Fe2 pairs at 3.81 Å.", "This is the lowest state found from 27 collinear starts. The list's distances and energies, per Fe, are from rougher runs with fewer k-points, on the structure relaxed from parallel spins. With the two compared states relaxed and with the full k-points, this state lies 55 meV per Fe below parallel spins. The list leaves out further states, from −54 up."]}}